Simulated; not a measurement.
{"formula": "SmRhBi", "space_group": "Pnma", "property": "plasma frequency and Fermi velocity", "method": {"name": "r²SCAN", "program": "Our DFT code and BoltzTraP2 26.3.1", "known_error": "In our tests on 28 metals, its plasma frequencies missed the measured ones by 13% in the median and were mostly too high, most of all in the magnets Fe and FeSn, at 1.7 and 2.6 times the measured."}, "notes": ["BoltzTraP2 interpolated the bands from 2268 irreducible k-points. The sums over the Fermi surface are at 300 K, without spin–orbit coupling. The plasma frequency is Drude's, unscreened. All electrons are taken to have one mean free path λ, which isn't calculated. Correlations that make electrons heavier are left out.", "The remaining notes are on the crystal's structure and ground state.", "A real form can lie above another if it is made at high pressure or temperature. DFT can also misrank two forms, as r²SCAN puts rutile above anatase, and hcp Co above bcc.", "Sm is calculated as trivalent, with its 4f electrons held in the core, so their moment and levels are left out. Its PAW file is pslibrary's, regenerated with an added f projector that was set by agreement with VASP.", "The ground state's values with spin–orbit coupling are our DFT code's without it, plus the changes that VASP finds in r²SCAN, since our DFT code can't add it with our PAW files that hold 4f electrons in the core."], "caution": "The crystal's structure or ground state is in some doubt; see the notes after the results.", "structure": {"cell": {"a": 7.37, "b": 4.703, "c": 8.011}, "sites": [["Sm", "4c", 0.0124, 0.25, 0.1995], ["Rh", "4c", 0.2959, 0.25, 0.9196], ["Bi", "4c", 0.1876, 0.25, 0.591]], "relaxed_in": "r²SCAN", "starting_structure": "a calculated one from the Materials Project"}, "values": {"plasma_frequency_eV": 3.41, "rms_fermi_velocity_1e5_m_per_s": 4.36, "resistivity_times_mean_free_path_1e-16_ohm_m2": 19.4, "lowest_plasma_frequency_eV": 2.94, "highest_plasma_frequency_eV": 3.97, "resistivity_times_mean_free_path_along_best_axis_1e-16_ohm_m2": 14.1, "resistivity_times_mean_free_path_along_worst_axis_1e-16_ohm_m2": 27.5}, "ground_state": {"method": "r²SCAN", "program": "our DFT code", "energy_above_hull_meV_per_atom": 18, "magnetic_order_without_4f_moments": "none"}, "notes_on_the_results": {"notes": ["The plasma frequency is 3.97 eV along b, 3.25 along a and 2.94 along c, with a root mean square of 3.41. On their own k-mesh, these sums have 0.54 states per eV and atom at the Fermi level.", "The resistivity times λ is 14.1 × 10⁻¹⁶ Ω m² along b, 21.1 along a and 27.5 along c, with a harmonic mean of 19.4.", "The remaining notes are on the crystal's structure and ground state.", "The crystal lies 18 meV per atom above another structure of this formula, one from our own calculations in space group F-43m."]}, "run_times": {"this_property": ["Our DFT code, r²SCAN single point with band energies, 10 runs (12 atoms, 168 k-points): from 15 s (bands at 60 k-points) to 65 s (bands at 1,134 k-points) on 16 vCPUs (AMD EPYC), summing to 5.2 min.", "BoltzTraP2, band interpolation and Boltzmann transport, 5 runs (12 atoms, 7 bands): from 4 s (60 irreducible k-points) to 37 s (2,268 irreducible k-points) on 4 vCPUs (AMD EPYC), summing to 57 s.", "Together these used 87 vCPU-minutes."]}}